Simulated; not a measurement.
{"subject": "InGaZnO₄ with Al on 25% of the In sites (3.1×10²¹ cm⁻³)", "series": ["Dopants on 25% of the In sites of InGaZnO₄ (3.1×10²¹ cm⁻³)", "Al on In in InGaZnO₄"], "host": {"name": "InGaZnO₄", "space_group": "R3m", "conventional_vectors_ang": {"a": [-1.655, 2.867, 0.0], "b": [3.311, 0.0, 0.0], "c": [0.0, 0.0, -25.765]}, "about": "Its lattice was relaxed beforehand in our DFT code, with r²SCAN. It's a crystal with its Ga and Zn in separate layers. Real IGZO has those mixed, and in transistors is mostly amorphous.", "conduction_edge_at": "Γ", "valence_edge_at": "0.33 of the way from Γ to Z"}, "cell": {"about": "One neutral dopant in a periodic cell with the undoped lattice, so the dopants form an ordered array, all of them substitutional, with no pairs, clusters or compensating defects. It doesn't show whether so much can be dissolved, or how much of it would be active in a real sample. In particular, one neutral dopant can't form a negative DX centre by taking another's electron.", "formula": "Zn4In3Ga4O16Al", "nearest_dopants_apart_ang": 6.6, "vectors_ang": [[-3.311, 5.734, 0.0], [6.621, 0.0, 0.0], [0.0, -3.823, -8.588]]}, "structure": {"method": "r²SCAN in VASP 6.6.1 (our patched build), on a k-mesh of 4×4×4, shifted off Γ, with our own optimiser. PBEsol first relaxed 6 starts with no symmetry in a cell of 63 atoms: the dopant on its site, with its neighbours moved out or in, with a bond broken in either of two ways, and shaken. r²SCAN then relaxed the lowest few there, each with the symmetry that it nearly had, and the best once more with no symmetry and a bond stretched. The lowest, and up to three others that might be lower at this concentration, were then relaxed in this cell. A form with less symmetry is taken only if it's lower by about 0.03 eV. In r²SCAN, a dopant whose valence differs from the replaced atom's began with a moment, and unless one is given lost it, or was lower without it. A hybrid's own relaxation, which wasn't run, might trap a carrier that this leaves free.", "site": "In site, beside 6 O", "point_group": "3m", "keeps_the_site's_symmetry": true, "dopant's_move_ang": 0.01, "bonds_ang": ["O 2.002", "O 2.002", "O 2.002", "O 2.011", "O 2.011", "O 2.011"], "the_replaced_atom's_bonds_ang": ["O 2.185", "O 2.185", "O 2.185", "O 2.191", "O 2.191", "O 2.191"], "atoms_near_the_dopant_ang": ["Al 0.000 0.000 0.000", "O 0.000 -1.737 0.996", "O 1.504 0.868 0.996", "O -1.504 0.868 0.996", "O 1.498 -0.865 -1.026", "O -1.498 -0.865 -1.026", "O 0.000 1.729 -1.026", "O 0.000 0.000 -3.173"]}, "lattice_strain": {"method": "r²SCAN in VASP 6.6.1 (our patched build): the doped cell's stress, less the undoped cell's and corrected for the plane waves' cutoff and the forces left on its atoms, over the host's stiffness. This is the strain that would free the cell, to first order, averaged over the dopant's orientations. It includes the free carriers' own effect. The bands below are at the undoped lattice, and the gap's further change is the undoped host's under this strain, in r²SCAN.", "known_error": "Against measured lattices, for 17 dopants in Si, Ge, diamond, GaAs, GaSb and two oxides, the median error in the strain over the dopants' density was 0.25 Å³, or 9%, with every sign right, which passed our check. In those oxides, Nb's in SrTiO₃ was 1% too large, and Sn's in In₂O₃ 37% too small. It has no layered host.", "mean_linear_strain_percent": -1.089, "by_axis_percent": {"across c": -1.469, "along c": -0.329}, "linear_strain_over_the_dopants'_density_ang3": -3.55, "gap's_further_change_eV": 0.107}, "bands": {"method": "Each method is a self-consistent run in VASP 6.6.1 (our patched build) on the structure above, with a Gaussian smearing of 0.08 eV and no spin–orbit coupling. Our own script unfolds its orbitals by projecting them on the host's Bloch states. A doped cell's band edge is where most of the weight of the host's edge state has gone, so the dopant's own states may lie in the gap beyond it. Where the dopant splits degenerate states, an edge or valley is the mean of those that fold onto one k-point of the cell. Changes are from the same cell with no dopant, and an edge's own shift is against the mean potential at the cores of the host's atoms beyond the dopant's neighbours. A share on an atom is that of the weight within all the atoms' spheres. Carriers count as free where over half of their orbital (or 35%, if that gives a whole number of them) lies on the host's few states nearest the edge, or nearly all on its nearest dozen, and the edge itself holds some. Two filled orbitals that share one such state evenly count as one. The plane waves reach 430 eV, with the PAW files Al_GW, Ga_d_GW, In_d_GW, O_GW and Zn_GW. The array folds host states near the conduction edge onto each other, and the dopant's self-consistent potential mixes them. The scattering potential is the root-mean-square matrix element between those that first become nearly level, about 2.69 eV from the edge and 1.12 Å⁻¹ apart, times the cell's volume. Where a second band is nearly level at the same wavevector, the mean includes the element with it too, which may be zero by symmetry. In the Born approximation the rate of scattering between them goes as its square. It isn't a mobility, and says nothing of scattering between other states. It's left out where the dopant mixes them strongly with further levels.", "known_error": "For 11 isovalent dopants in tetrahedral hosts and In₂O₃, HSE06's change of gap, with the lattice free, always had the measured sign, and a median error of 0.02 eV, or 18% (15 to 34% in the meta-GGAs). It missed our check on the differences between one host's dopants. In our tests on F in ZnO and Al in Si, a cutoff of 620 eV with finer grids moved the meta-GGAs' change of gap, Fermi level and mass by at most 1%. For Al in 54 atoms of Si, a finer k-mesh moved HSE06's by 3%, 1% and under 1%. The array's shape matters. For 147 dopants in two shapes of cell, scaled to one concentration, r²SCAN's change of gap differed by a median of 0.012 eV (28% of it), and for one in ten by over 0.04 eV, or more than its own size. ", "HSE06, a screened hybrid": {"k_mesh": "3×3×3, through Γ", "spin": "It was run without spin.", "outcome": "It gives no free carriers.", "undoped_gap_eV": 2.996, "gap_change_eV": 0.014, "conduction_edge": {"shift_eV": 0.083, "weight_kept_percent": 99, "on_the_dopant_percent": 2.9}, "valence_edge": {"shift_eV": 0.07, "weight_kept_percent": 96, "on_the_dopant_percent": 0.0}, "gap_between_the_cell's_filled_and_empty_bands_at_the_k_points_run_eV": 3.007, "conduction_band_at_the_level_that_one_electron_for_each_dopant_would_reach": {"slope_over_the_undoped_band's": 0.96, "at_each_pair_of_k_points": [0.96, 0.96], "with_only_the_seven_nearest_put_down_to_the_array": 0.96, "with_the_array's_own_slowing": 0.94, "weight_kept_percent": 95, "on_the_dopant_percent": 1.4, "mostly_in_its_shell": "s", "on_the_replaced_atom_when_undoped_percent": 5.7}, "scattering_potential_for_electrons_eV_ang3": 20.0}, "r²SCAN, a meta-GGA": {"k_mesh": "6×6×6, shifted off Γ", "spin": "It was run without spin.", "outcome": "It gives no free carriers.", "undoped_gap_eV": 1.748, "gap_change_eV": 0.04, "conduction_edge": {"shift_eV": 0.087, "weight_kept_percent": 99, "on_the_dopant_percent": 2.7}, "valence_edge": {"shift_eV": 0.047, "weight_kept_percent": 97, "on_the_dopant_percent": 0.0}, "gap_between_the_cell's_filled_and_empty_bands_at_the_k_points_run_eV": 1.787, "conduction_band_at_the_level_that_one_electron_for_each_dopant_would_reach": {"slope_over_the_undoped_band's": 0.96, "at_each_pair_of_k_points": [0.96, 0.95], "with_only_the_seven_nearest_put_down_to_the_array": 0.95, "with_the_array's_own_slowing": 0.94, "weight_kept_percent": 95, "on_the_dopant_percent": 1.2, "mostly_in_its_shell": "s", "on_the_replaced_atom_when_undoped_percent": 6.0}, "scattering_potential_for_electrons_eV_ang3": 18.0}, "TASK, a meta-GGA made for band gaps": {"k_mesh": "6×6×6, shifted off Γ", "spin": "It was run without spin.", "outcome": "It gives no free carriers.", "undoped_gap_eV": 2.669, "gap_change_eV": 0.054, "conduction_edge": {"shift_eV": 0.101, "weight_kept_percent": 99, "on_the_dopant_percent": 2.1}, "valence_edge": {"shift_eV": 0.047, "weight_kept_percent": 97, "on_the_dopant_percent": 0.0}, "gap_between_the_cell's_filled_and_empty_bands_at_the_k_points_run_eV": 2.722, "conduction_band_at_the_level_that_one_electron_for_each_dopant_would_reach": {"slope_over_the_undoped_band's": 0.95, "at_each_pair_of_k_points": [0.96, 0.95], "with_only_the_seven_nearest_put_down_to_the_array": 0.95, "with_the_array's_own_slowing": 0.93, "weight_kept_percent": 95, "on_the_dopant_percent": 1.0, "mostly_in_its_shell": "s", "on_the_replaced_atom_when_undoped_percent": 5.8}, "scattering_potential_for_electrons_eV_ang3": 25.0}, "LAK, a meta-GGA made for gaps and bonding": {"k_mesh": "6×6×6, shifted off Γ", "spin": "It was run without spin.", "outcome": "It gives no free carriers.", "undoped_gap_eV": 1.981, "gap_change_eV": 0.025, "conduction_edge": {"shift_eV": 0.071, "weight_kept_percent": 99, "on_the_dopant_percent": 2.9}, "valence_edge": {"shift_eV": 0.046, "weight_kept_percent": 97, "on_the_dopant_percent": 0.0}, "gap_between_the_cell's_filled_and_empty_bands_at_the_k_points_run_eV": 2.005, "conduction_band_at_the_level_that_one_electron_for_each_dopant_would_reach": {"slope_over_the_undoped_band's": 0.96, "at_each_pair_of_k_points": [0.96, 0.96], "with_only_the_seven_nearest_put_down_to_the_array": 0.95, "with_the_array's_own_slowing": 0.94, "weight_kept_percent": 95, "on_the_dopant_percent": 1.3, "mostly_in_its_shell": "s", "on_the_replaced_atom_when_undoped_percent": 5.9}, "scattering_potential_for_electrons_eV_ang3": 21.0}, "agreement": "The methods agree on the number of free carriers. At the undoped lattice the gap widens in HSE06, r²SCAN, TASK and LAK."}, "run_times": ["PBEsol relaxation of a doped cell in VASP, 6 runs (63 atoms): 206 to 616 s each on 8 vCPUs (AMD EPYC, Intel Xeon).", "r²SCAN relaxation of a doped cell in VASP, 3 runs (63 atoms): 1,663 to 2,416 s each on 32 vCPUs (AMD EPYC, Intel Xeon).", "r²SCAN relaxation of a doped cell in VASP (28 atoms): 1,303 s on 8 vCPUs (AMD EPYC).", "r²SCAN stress of the doped cell in VASP (28 atoms): 596 s on 16 vCPUs (AMD EPYC).", "r²SCAN stress of the undoped cell in VASP (28 atoms): 1,023 s on 16 vCPUs (AMD EPYC).", "r²SCAN bands of the doped cell in VASP (28 atoms): 510 s on 16 vCPUs (AMD EPYC).", "r²SCAN bands of the undoped cell in VASP (28 atoms): 681 s on 16 vCPUs (AMD EPYC).", "TASK bands of the doped cell in VASP (28 atoms): 617 s on 16 vCPUs (AMD EPYC).", "TASK bands of the undoped cell in VASP (28 atoms): 800 s on 16 vCPUs (Intel Xeon).", "LAK bands of the doped cell in VASP (28 atoms): 475 s on 16 vCPUs (AMD EPYC).", "LAK bands of the undoped cell in VASP (28 atoms): 643 s on 16 vCPUs (AMD EPYC).", "HSE06 bands of the doped cell in VASP (28 atoms): 2,054 s on 32 vCPUs (AMD EPYC).", "HSE06 bands of the undoped cell in VASP (28 atoms): 2,366 s on 32 vCPUs (AMD EPYC)."]}